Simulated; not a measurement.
{"formula": "Cr2Pd2C", "space_group": "R-3m", "property": "plasma frequency and Fermi velocity", "method": {"name": "r²SCAN", "program": "The DFT code and BoltzTraP2 26.3.1", "known_error": "In our tests on 28 metals, its plasma frequencies missed the measured ones by 13% in the median and were mostly too high, most of all in the magnets Fe and FeSn, at 1.7 and 2.6 times the measured."}, "notes": ["BoltzTraP2 interpolated the bands from 4641 irreducible k-points. The sums over the Fermi surface are at 300 K, without spin–orbit coupling, averaged over magnetic domains. The plasma frequency is Drude's, unscreened. All electrons are taken to have one mean free path λ, which isn't calculated. Correlations that make electrons heavier are left out.", "These are the figures of the magnetic order that is given, and can change much with that order.", "The remaining notes are on the crystal's structure and ground state.", "r²SCAN puts the magnetic metals Cr, Fe and Co too low in energy beside many of their compounds, so one that has been made can seem unstable, most of all where that element is among its competing phases.", "r²SCAN can give a metal moments that are too large, or that the real one lacks, and can choose the wrong order."], "caution": "The crystal's structure or ground state is in some doubt; see the notes after the results.", "structure": {"cell": {"a": 2.848, "c": 26.15}, "sites": [["Cr", "6c", 0, 0, 0.3759], ["Pd", "6c", 0, 0, 0.1227], ["C", "3a", 0, 0, 0]], "relaxed_in": "r²SCAN", "starting_structure": "a calculated one, made by putting other elements into a structure from the Materials Project or the Crystallography Open Database and relaxing it with the learned potential PET-OMat"}, "values": {"plasma_frequency_eV": 3.35, "rms_fermi_velocity_1e5_m_per_s": 2.73, "resistivity_times_mean_free_path_1e-16_ohm_m2": 13.4, "lowest_plasma_frequency_eV": 1.71, "highest_plasma_frequency_eV": 3.92, "resistivity_times_mean_free_path_along_best_axis_1e-16_ohm_m2": 9.98, "resistivity_times_mean_free_path_along_worst_axis_1e-16_ohm_m2": 41.6}, "ground_state": {"method": "r²SCAN", "program": "dft", "energy_above_hull_meV_per_atom": 100, "magnetic_order": "antiferromagnetic"}, "notes_on_the_results": {"notes": ["The plasma frequency is 3.92 eV in the ab plane and 1.71 along c, with a root mean square of 3.35. On their own k-mesh, these sums have 0.71 states per eV and atom at the Fermi level.", "The resistivity times λ is 9.98 × 10⁻¹⁶ Ω m² in the ab plane and 41.6 along c, with a harmonic mean of 13.4.", "The remaining notes are on the crystal's structure and ground state.", "In its magnetic order, a distortion strains the crystal by up to 1.1% and shifts atoms by up to 0.08 Å, which is averaged out in the structure that is given."]}, "run_times": {"this_property": ["r²SCAN single point with band energies, 35 runs (20 atoms, 392 k-points, spin-polarised): from 60 s (bands at 88 k-points) to 1.8 min (bands at 290 k-points) on 16 vCPUs (AMD EPYC), summing to 49 min.", "BoltzTraP2, band interpolation and Boltzmann transport, 4 runs (20 atoms, 42 bands): from 7 s (88 irreducible k-points) to 19 s (1,675 irreducible k-points) on 4 vCPUs (Intel Xeon), summing to 46 s.", "BoltzTraP2, band interpolation and Boltzmann transport (20 atoms, 42 bands, 4,641 irreducible k-points): 67 s on 32 vCPUs (AMD EPYC).", "Together these used 14 vCPU-hours."]}}